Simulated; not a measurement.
{"fragment": "NH2", "formula": "H2N", "covered_by": "dmbd*, 2 in the cell, or 1.2 a nm²", "abbreviations": {"dmbd": "2,3-dimethylbutadiene, C6H10"}, "face": "Ru(10-15)", "about": "Part of a network of reactions for the thermal atomic layer deposition of Ru on itself. The slab was cut from the crystal at rev-vdW-DF2's lattice (a = 2.711, c = 4.276 Å), and is 7.2 Å thick, with its lowest 50% of atoms held. It has narrow (0001) terraces, between steps of both close-packed sorts. In rev-vdW-DF2's tests of this slab with Cl, CO and an adatom, a finer k-mesh than the energies' moved an energy of adsorption by up to 0.01 eV (0.6%), a wider cell (where the site was the same) by 0.01 eV (0.6%), and more held layers by 0.13 eV (7.0%), where the percentages are of those energies' mean size.", "method": "Plane-wave PAW DFT in our DFT code. rev-vdW-DF2 made the structures and vibrations, from starts that learned potentials proposed, and r²SCAN+rVV10, optB88-vdW and RPBE are single points on those structures. optB88-vdW is close kin to rev-vdW-DF2, so their agreement shows little. RPBE has no dispersion, so it binds large fragments too weakly, to the slab and to each other. A star marks what is adsorbed. Energies are electronic, with no zero-point energy unless they say so. PET-MAD ran with D3 dispersion. The slab is Ru100, with its lowest 50 atoms held, in a cell of 1.69 nm² by 25 Å, with a dipole correction. Its k-mesh is 2×2 shifted for structures and 2×2 shifted for energies, which are extrapolated from a Gaussian smearing of 0.2 eV. Each energy had a search for lower electronic states. rev-vdW-DF2's also tested for a magnet, and the other methods have spin only where it found one. In a bond or a structure the slab's atoms are marked (s) and the layer's (l), and z is from the slab's highest atom under the layer alone. Atoms count as bonded within 1.22 times the sum of their covalent radii plus 0.1 Å, and hollows of different stacking aren't told apart. Wavenumbers are with the slab held still, so by the reduced mass the stretch of a bond to one of its atoms is too low, by up to about half where that atom is much the lighter. The layer is held still too, so the stretch of a heavy atom's bond to one of its light atoms can be several times too low. The layer's copies are spectators, and whatever the equation names is added to them. Every structure has that same count, which stay whole on the slab but are arranged anew, and its energy is taken against the layer alone, as its own search arranged it, which needn't be the lowest way. What is added can squeeze the spectators into the rest of a small cell, which can cost more than on a wide face at this coverage. Only a metal atom that is added, bare or in a complex, may bond to spectators, and not if one of its ligands is their like. Any other bond to one counts as another species, and so as another step. Whether such a layer would form, or last at a process's temperature, isn't tested here.", "the_layer_alone_in_rev-vdW-DF2": {"copies_by_their_bonds": {"C to 1 Ru (×3); C to 2 Ru": 1, "C to 1 Ru (×2); C to 2 Ru (×2)": 1}}, "known_errors": ["Against 9 binding energies of H, O and small molecules on Ru, Rh and Ir, derived from measurements, the mean absolute error was 0.33 eV (29% of the mean size) in rev-vdW-DF2, 0.49 (43%) in r²SCAN+rVV10, 0.33 (29%) in optB88-vdW and 0.29 (25%) in RPBE. In rev-vdW-DF2, all of them were too strong. RPBE's error is mostly that of NH₃ and two alkanes, which it binds too weakly or not at all. In rev-vdW-DF2, 7 differences between them of over 0.2 eV (0.61 on average) were 25% off, and 100% had the right sign. So rev-vdW-DF2 missed our pass mark (0.2 eV and 25%, with differences under 50% off and 85% right in sign). Trends between faces are barely tested. No measured case had a halogen, a precursor or a large ligand, or was on Mo or a compound.", "That check is of clean faces. Among spectators only two values were checked, water's binding among O on Ru and CO's barrier to burning among O on Rh (with 0.44 of a layer, against the measured 0.5), and the mean absolute error was 0.18 eV (20% of the mean size) in rev-vdW-DF2, 0.33 (37%) in r²SCAN+rVV10, 0.18 (21%) in optB88-vdW and 0.27 (30%) in RPBE. These are too few for a pass.", "A lower arrangement may exist. A fragment that is no step's reactant has seldom had such a start.", "Of 161 random states and tops on covered faces, a search twice as long from another seed found one lower by over 0.1 eV for 29 (18%), by 1.12 eV at most, and only a higher one for 25. It found one for 1 of the 2 that had none.", "In 14 random cases with no spin in the narrower cells, VASP's r²SCAN+rVV10 gave the saddles' heights over their two ends within 0.008 eV of this program's on average (1.0% of their mean size), and 0.04 eV at worst."], "search": "The learned potential PET-MAD relaxed 66 starts, and then 32 changes to the lowest. Some were set aside, as a spectator broke up (3 starts); it bonded to a spectator (3 starts). Another learned potential relaxed the lowest again. DFT relaxed 4 of the proposed structures.", "reaction": "NH3(g) → NH2* + 0.5 H2(g)", "its_energy_eV": {"covered": {"rev-vdW-DF2": -1.27, "r²SCAN+rVV10": -1.35, "optB88-vdW": -1.27, "RPBE": -0.79, "range": "0.56 eV, 48% of their mean size (0.08 eV without RPBE)", "signs": "agree"}, "clean": {"rev-vdW-DF2": -1.28, "r²SCAN+rVV10": -1.37, "optB88-vdW": -1.29, "RPBE": -0.83}}, "rise_from_the_clean_face_eV": {"rev-vdW-DF2": 0.02, "r²SCAN+rVV10": 0.01, "optB88-vdW": 0.01, "RPBE": 0.04, "range": "0.03 eV, of values near zero (0.01 eV without RPBE)", "signs": "too near zero to tell"}, "in_rev-vdW-DF2": {"bonded": "N to 2 Ru", "bonded_on_the_clean_face": "N to 2 Ru", "bonds_to_the_slab_Å": {"N1–Ru(s)": [2.1, 2.11]}, "own_bonds_Å": {"N1–H2": 1.02, "N1–H3": 1.02}, "bader_charge_e": -0.36, "bader_charges_e": {"N1": -1.08, "H2": 0.37, "H3": 0.36}, "work_function_eV": {"the_layer_alone": 4.11, "with_it": 3.96}, "wavenumbers_cm-1": "82 288 485 591 644 677 1471 3356 3449", "to_the_nearest_spectators_Å": ["H3–H(l) 3.49", "N1–H(l) 3.58"], "structure_Å": "N1 0.00 0.00 1.42; H2 -0.86 -0.47 1.72; H3 0.53 0.29 2.25; Ru(s) -0.20 1.38 -0.15; Ru(s) 1.04 -0.92 -0.16; H(l) 3.84 1.40 2.10; H(l) 1.45 -3.13 2.39"}, "notes": ["Some of the clean face's values are from a cell of another width."], "run_times": ["a search for a fragment's layers with the learned potential PET-MAD (180 atoms): 2,942 s on 16 vCPUs (AMD EPYC).", "anneals by molecular dynamics, and relaxations with a learned potential, and not DFT (132 atoms): 115 s on one shared H100.", "relaxations with a learned potential, and not DFT, 2 runs (132 to 135 atoms): 2 s each on one shared H100.", "rev-vdW-DF2 relaxation of a slab in our DFT code, 8 runs (132 to 135 atoms): 190 to 670 s each on 16 vCPUs (AMD EPYC, Intel Xeon).", "rev-vdW-DF2 single point on a slab in our DFT code, with a search for lower electronic states, 3 runs (132 to 135 atoms): 56 to 571 s each on 16 vCPUs (AMD EPYC).", "a search for a fragment's poses with the learned potential PET-MAD (103 atoms): 119 s on 16 vCPUs (AMD EPYC).", "a search for a fragment's poses among spectators with the learned potential PET-MAD (135 atoms): 431 s on 16 vCPUs (AMD EPYC).", "r²SCAN+rVV10 single point on a slab in our DFT code, with a search for lower electronic states, 2 runs (132 to 135 atoms): 289 to 345 s each on 16 vCPUs (AMD EPYC).", "optB88-vdW single point on a slab in our DFT code, with a search for lower electronic states, 2 runs (132 to 135 atoms): 97 to 101 s each on 16 vCPUs (AMD EPYC).", "RPBE single point on a slab in our DFT code, with a search for lower electronic states, 2 runs (132 to 135 atoms): 42 to 56 s each on 16 vCPUs (AMD EPYC).", "rev-vdW-DF2 force constants of an adsorbate by finite differences in our DFT code (135 atoms): 842 s on 16 vCPUs (AMD EPYC)."]}